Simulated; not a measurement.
{"material": "amorphous Si₄₄C₂₆H₂₄O₆ at 2.116 g/cm³", "family": "covalent amorphous films", "design": {"base": "Si", "second": "C", "second_percent": 26, "third": "O", "third_percent": 6, "fourth": "H", "fourth_percent": 24, "packing": 90}, "nominal_atomic_percent": {"C": 26.0, "H": 24.0, "O": 6.0, "Si": 44.0}, "method": "One cell of this glass, which learned potentials quenched from the melt and DFT then relaxed. One cell's values scatter about the glass's. Springs hindered gas molecules from forming while it was hot, and O from bonding to C or H. The density is an input. So fast a quench leaves far more dangling bonds than a real film has, and the composition may really crystallise or unmix. VASP then calculated the cells in r²SCAN+rVV10 at one k-point, without spin. A cell counts as relaxed if no force is over 0.15 eV/Å. A learned potential proposes how the ions follow a strain or a field, and directions in which it slides are pinned. That can leave one cell's modulus a fifth too high. The moduli are Voigt's averages, an upper bound. Neighbours are counted within 0.4 Å of the sum of their covalent radii but not across four-membered rings, and their means are over the atoms other than hydrogen. The mean bond length averages each kind of bond's median, and leaves out bonds to hydrogen. The formation energy is from the elements' crystals and molecules, whose runs had their own cutoff and k-meshes, with no correction. The electrons' responses are plain r²SCAN's. The spectrum is of independent electrons on a finer mesh, with the empty bands raised by HSE06's shift. The index is at 633 nm, from ε∞ in a finite field, with that spectrum's dispersion. A defect's absorption can pull a cell's index below √ε∞.", "check_against_measurements": {"summary": "Against measurements on deposited films, at their measured densities, this method's mean error, and its root-mean-square error in a change, were: Young's modulus 15% high and 31% (9 cases, and 4 with no value); index 31% high and 76% (10 cases, and 7 with no value); dielectric constant κ 4% low and 23% (13 cases, and 1 with no value). Over amorphous materials of all sorts, they were 1% high and 2% for 50 bond lengths, and 1% high and 13% for 53 coordination numbers. The index did no better than predicting no change. No formation energy or thermal conductivity was compared.", "properties": {"Young's modulus": {"bar": "missed, with an error in a change of 31%, against a bar of 22% and 143% for predicting no change", "least_change_taken_as_resolved": "37%"}, "dielectric constant κ": {"bar": "missed, with an error in a change of 23%, against a bar of 15% and 40% for predicting no change", "least_change_taken_as_resolved": "27%"}, "mean bond length": {"bar": "missed, with an error in a change of 2.7% among films, against a bar of 2% and 22% for predicting no change", "least_change_taken_as_resolved": "4%"}, "mean coordination number": {"bar": "missed, with an error in a change of 13% (15% among films), against a bar of 10% and 69% for predicting no change", "least_change_taken_as_resolved": "17%"}}, "failed": {"refractive index": "an error in a change of 76%, against a bar of 3.5% and 18% for predicting no change"}}, "atoms_in_the_cell": {"C": 30, "H": 28, "O": 7, "Si": 51}, "density_g_per_cm3": 2.116, "youngs_modulus_gpa": 93.246, "mean_coordination": 3.693, "mean_bond_length_angstrom": 1.944, "formation_energy_ev_per_atom": -0.113, "pressure_gpa": -3.706, "bulk_modulus_gpa": 48.555, "shear_modulus_gpa": 39.514, "failures": [], "structure_from_the_learned_potential": {"cubic_cell_side_angstrom": 11.49, "positions_angstrom": {"C": [[10.693, 5.106, 2.689], [9.626, 4.175, 9.076], [5.907, 1.349, 6.065], [2.942, 8.884, 9.173], [10.481, 4.661, 6.042], [10.353, 5.941, 11.355], [3.556, 2.531, 8.011], [9.418, 6.915, 8.232], [0.601, 1.904, 7.04], [1.102, 3.34, 9.688], [9.14, 7.595, 1.987], [1.727, 0.38, 9.467], [3.692, 4.842, 10.243], [4.384, 1.365, 10.669], [4.367, 11.159, 7.997], [8.175, 4.779, 0.601], [8.939, 2.059, 6.622], [5.305, 7.629, 10.903], [6.856, 5.689, 9.498], [0.873, 7.643, 1.368], [10.168, 1.104, 9.313], [10.743, 2.883, 0.284], [0.212, 9.527, 10.472], [0.873, 6.453, 9.688], [7.139, 0.401, 8.777], [1.684, 1.555, 0.82], [3.763, 6.488, 1.749], [2.958, 10.155, 0.405], [6.405, 6.612, 2.423], [1.554, 4.781, 0.859]], "H": [[0.355, 6.992, 6.683], [6.88, 7.084, 7.081], [8.378, 0.349, 11.27], [11.348, 2.621, 4.614], [11.163, 7.707, 3.823], [9.11, 3.276, 4.127], [4.914, 4.822, 7.421], [2.609, 8.357, 3.401], [4.779, 4.684, 3.718], [7.886, 7.663, 4.532], [9.749, 7.25, 5.546], [6.842, 2.944, 7.995], [1.615, 3.957, 5.398], [3.614, 4.029, 5.625], [8.335, 10.634, 6.641], [0.561, 8.598, 7.979], [8.469, 5.47, 4.281], [4.425, 6.966, 4.435], [3.355, 7.248, 6.889], [3.244, 0.985, 5.806], [8.601, 1.549, 2.064], [0.511, 10.331, 1.658], [1.442, 3.402, 3.192], [5.74, 3.326, 9.504], [5.487, 4.456, 1.13], [6.957, 3.918, 2.923], [0.976, 0.085, 4.792], [5.116, 8.855, 1.803]], "O": [[7.765, 2.606, 10.345], [2.382, 5.031, 7.687], [5.356, 10.275, 10.421], [10.727, 11.23, 6.693], [1.823, 10.598, 6.957], [7.873, 4.815, 6.926], [1.76, 5.94, 3.482]], "Si": [[7.786, 10.344, 3.033], [7.679, 6.142, 7.895], [3.704, 10.939, 2.032], [6.805, 4.852, 1.786], [2.694, 0.483, 11.098], [4.283, 1.145, 6.858], [0.792, 0.152, 6.252], [4.822, 6.101, 3.304], [0.368, 3.329, 5.831], [5.954, 0.068, 2.378], [5.329, 9.713, 7.233], [2.247, 7.217, 2.527], [1.1, 8.341, 9.32], [1.107, 3.166, 0.071], [7.984, 4.25, 10.261], [4.989, 6.198, 9.654], [8.729, 8.553, 9.002], [9.531, 0.551, 2.692], [7.186, 7.393, 10.407], [10.791, 7.187, 2.487], [8.367, 1.091, 9.987], [5.237, 7.492, 1.24], [4.848, 1.596, 1.01], [3.64, 4.13, 7.089], [9.205, 3.879, 7.181], [1.952, 5.004, 9.281], [3.309, 5.156, 0.566], [1.063, 9.409, 0.621], [11.263, 1.09, 0.836], [10.367, 1.173, 7.465], [2.649, 10.6, 8.401], [6.536, 1.113, 4.436], [1.01, 4.711, 2.666], [10.707, 2.88, 9.874], [2.857, 1.605, 2.323], [0.619, 6.324, 0.074], [4.081, 7.837, 8.044], [8.783, 1.74, 4.705], [5.369, 0.143, 9.496], [7.551, 10.255, 7.842], [4.117, 9.202, 10.66], [7.169, 1.68, 7.323], [10.428, 5.885, 9.5], [7.748, 7.806, 3.065], [8.754, 6.656, 0.507], [4.335, 2.996, 9.681], [9.758, 4.752, 4.279], [10.455, 6.535, 6.625], [9.963, 4.438, 0.986], [1.767, 2.04, 8.522], [11.476, 11.357, 10.181]]}}, "structure_relaxed_by_dft": {"cubic_cell_side_angstrom": 11.49, "positions_angstrom": {"C": [[10.688, 5.132, 2.688], [9.625, 4.188, 9.065], [5.923, 1.246, 6.042], [2.936, 8.882, 9.198], [10.495, 4.658, 6.043], [10.352, 5.949, 11.354], [3.547, 2.53, 7.977], [9.437, 6.927, 8.226], [0.584, 1.877, 7.039], [1.089, 3.347, 9.673], [9.143, 7.588, 2.012], [1.713, 0.375, 9.47], [3.691, 4.851, 10.236], [4.362, 1.38, 10.668], [4.348, 11.158, 7.999], [8.183, 4.803, 0.588], [8.934, 2.067, 6.631], [5.308, 7.643, 10.92], [6.866, 5.717, 9.492], [0.889, 7.643, 1.375], [10.154, 1.112, 9.329], [10.733, 2.886, 0.286], [0.185, 9.513, 10.489], [0.874, 6.461, 9.681], [7.123, 0.425, 8.782], [1.671, 1.557, 0.812], [3.778, 6.46, 1.743], [2.932, 10.163, 0.426], [6.418, 6.606, 2.445], [1.548, 4.775, 0.855]], "H": [[0.406, 6.972, 6.699], [6.902, 7.133, 7.067], [8.35, 0.365, 11.292], [11.342, 2.62, 4.605], [11.197, 7.713, 3.839], [9.104, 3.274, 4.101], [4.89, 4.847, 7.448], [2.639, 8.348, 3.402], [4.806, 4.642, 3.701], [7.892, 7.632, 4.582], [9.803, 7.275, 5.534], [6.768, 2.973, 7.923], [1.637, 3.928, 5.418], [3.615, 4.07, 5.6], [8.289, 10.641, 6.622], [0.557, 8.568, 7.963], [8.485, 5.49, 4.305], [4.407, 6.93, 4.438], [3.323, 7.274, 6.903], [3.233, 0.978, 5.781], [8.654, 1.643, 2.033], [0.493, 10.331, 1.693], [1.432, 3.379, 3.169], [5.734, 3.338, 9.471], [5.52, 4.45, 1.136], [7.005, 3.907, 2.927], [0.942, 0.039, 4.802], [5.109, 8.841, 1.844]], "O": [[7.76, 2.633, 10.335], [2.355, 5.026, 7.67], [5.361, 10.273, 10.411], [10.703, 11.202, 6.731], [1.805, 10.576, 6.979], [7.881, 4.843, 6.907], [1.77, 5.925, 3.482]], "Si": [[7.798, 10.394, 3.136], [7.684, 6.169, 7.88], [3.718, 10.965, 2.049], [6.829, 4.845, 1.79], [2.676, 0.495, 11.093], [4.264, 1.123, 6.847], [0.768, 0.123, 6.263], [4.824, 6.069, 3.305], [0.374, 3.308, 5.832], [5.986, 0.031, 2.234], [5.34, 9.706, 7.215], [2.271, 7.206, 2.533], [1.089, 8.344, 9.321], [1.095, 3.165, 0.063], [7.984, 4.275, 10.248], [4.996, 6.216, 9.664], [8.786, 8.599, 9.007], [9.564, 0.613, 2.659], [7.197, 7.448, 10.392], [10.821, 7.186, 2.503], [8.354, 1.102, 10.001], [5.246, 7.485, 1.25], [4.85, 1.63, 1.018], [3.625, 4.144, 7.071], [9.206, 3.896, 7.18], [1.943, 5.001, 9.268], [3.292, 5.151, 0.552], [1.058, 9.424, 0.644], [11.259, 1.098, 0.842], [10.349, 1.16, 7.485], [2.637, 10.601, 8.419], [6.633, 0.85, 4.452], [1.006, 4.707, 2.661], [10.695, 2.891, 9.877], [2.839, 1.646, 2.337], [0.621, 6.34, 0.065], [4.07, 7.842, 8.057], [8.81, 1.7, 4.726], [5.347, 0.155, 9.5], [7.54, 10.262, 7.853], [4.101, 9.222, 10.684], [7.167, 1.684, 7.322], [10.434, 5.886, 9.494], [7.762, 7.769, 3.114], [8.751, 6.673, 0.496], [4.327, 2.994, 9.658], [9.762, 4.747, 4.286], [10.49, 6.541, 6.622], [9.966, 4.445, 0.974], [1.756, 2.03, 8.514], [11.453, 11.358, 10.188]]}}, "run_times": ["melt and quenches on learned NEPs in LAMMPS, and an anneal on PET-MAD-S 1.6, 6 runs (116 to 118 atoms): 2,998 to 3,150 s each on 4 vCPUs (Intel Xeon).", "r²SCAN+rVV10 relaxation in VASP, 6 runs (116 to 118 atoms): 594 to 1,678 s each on 16 vCPUs (AMD EPYC, Intel Xeon).", "r²SCAN response to a field in VASP, 4 runs (116 to 118 atoms): 863 to 2,378 s each on 16 vCPUs (AMD EPYC, Intel Xeon).", "r²SCAN+rVV10 force constants in VASP, 4 runs (116 to 118 atoms): 647 to 1,119 s each on 16 vCPUs (AMD EPYC).", "r²SCAN+rVV10 elastic constants in VASP, 6 runs (116 to 118 atoms): 1,112 to 2,458 s each on 16 vCPUs (AMD EPYC, Intel Xeon).", "HSE06 levels in VASP, 4 runs (116 to 118 atoms): 111 to 141 s each on 16 vCPUs (AMD EPYC).", "r²SCAN optical spectrum in VASP, 4 runs (116 to 118 atoms): 483 to 698 s each on 16 vCPUs (AMD EPYC, Intel Xeon).", "r²SCAN response to a field in VASP (again, by damped steps, as the Born charges had missed their sum rule), 2 runs (116 atoms): 5,163 to 6,001 s each on 16 vCPUs (AMD EPYC)."]}